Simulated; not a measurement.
{"formula": "TbHICl", "space_group": "R3m", "property": "refractive index and optical absorption", "method": {"name": "r²SCAN+rVV10 by independent particles, moved to HSE06's gap, without excitons, local fields, phonons or spin–orbit coupling", "program": "our DFT code", "known_error": "We have no test with 4f electrons held in the core, and in our tests on 54 other crystals with direct gaps over 1.2 eV, it missed the refractive index measured below the gap by 3% on average."}, "notes": ["Local fields would lower the index and the absorption most for light polarised perpendicular to its layers. In our tests on four layered semiconductors, that index less the one within the layers was 0.2 to 0.6 too high, so a large birefringence may be half the real one, and a small one many times too small or of the wrong sign. The 4f electrons of Tb are held in the core, so every transition from or to them is missing, and the real crystal can absorb light below these onsets.", "The onsets rest on HSE06's gap, which is too narrow in such halides, and leave out excitons, which lower a real edge and so take back part of that error. In our tests on five, that gap lay from 1.5 eV under the measured edge of absorption to 0.3 above it.", "Coordinates of k are in the reciprocal axes of the conventional cell.", "The remaining notes are on the crystal's structure and ground state.", "Tb is calculated as trivalent, with its 4f electrons held in the core, so their moment and levels are left out. Its PAW file is pslibrary's, regenerated with an added f projector that was set by agreement with VASP.", "The gap in r²SCAN+rVV10 is usually too narrow, but the 4f levels that are left out, above all Pr's and Tb's, can really lie inside a wide gap, and make the real one narrower still.", "With spin–orbit coupling a gap in r²SCAN+rVV10 is usually too narrow, so it needn't be nearer the real one than the gap without.", "The ground state's values with spin–orbit coupling are our DFT code's without it, plus the changes that VASP finds in r²SCAN, since our DFT code can't add it with our PAW files that hold 4f electrons in the core."], "caution": "Some of these results are doubtful; see the notes after them.", "values": {"refractive_index_at_long_wavelengths": 2.17, "electronic_permittivity": 4.7, "refractive_index_at_589_nm": 2.25, "refractive_index_at_589_nm_by_polarisation": {"across c": 2.28, "along c": 2.18}, "birefringence_at_long_wavelengths": 0.079, "birefringence_at_589_nm": 0.096, "abbe_number": 21, "onset_of_direct_absorption_at_1_per_μm_eV": 4.4, "onset_above_band_gap_eV": 0.12, "onset_of_direct_absorption_at_10_per_μm_eV": 4.49, "direct_absorption_at_589_nm_per_μm": 0, "efficiency_of_an_ideal_solar_cell_0.5_μm_thick_by_direct_absorption_percent": 0.0}, "structure": {"cell": {"a": 3.874, "c": 21.3}, "sites": [["Tb", "3a", 0, 0, 0], ["H", "3a", 0, 0, 0.3356], ["I", "3a", 0, 0, 0.7681], ["Cl", "3a", 0, 0, 0.5874]], "relaxed_in": "r²SCAN+rVV10", "starting_structure": "a calculated one from the Alexandria database"}, "ground_state": {"method": "r²SCAN+rVV10", "program": "our DFT code", "energy_above_hull_meV_per_atom": 15, "magnetic_order_without_4f_moments": "none"}, "notes_on_the_results": {"notes": ["Every transition is moved up by 0.52 eV, which makes the least direct gap 4.40 eV, as in HSE06. The band gap in HSE06 is 4.28 eV, and without phonons nothing is absorbed between the two.", "The transition across r²SCAN+rVV10's least direct gap, at the zone-boundary point k = (0, 0, 1.5), is allowed: its Kane energy 2|p|²/m is 3.65 eV, as a mean over polarisations (5.5 across c and 0.00 along c). That is summed over the 2 transitions within about 0.03 eV of the lowest. Another strong transition lies only 0.08 eV higher, and isn't counted.", "The polarisations' onsets lie close together: their spread, from where one reaches 1 per μm to where all do, is 0.03 eV.", "Up to 11 eV, the mean ε₂, smoothed by 0.1 eV, has peaks of 8.0 at 6.7 eV, 7.0 at 7.3 eV, 6.5 at 8.2 eV and 5.1 at 9.6 eV.", "Spin–orbit coupling, which is left out, narrows the least direct gap by an estimated 0.33 eV, and may move the onsets by as much.", "The remaining notes are on the crystal's structure and ground state.", "The ground state's band edges weren't searched for again with spin–orbit coupling, so its gap with that may be too wide."]}, "run_times": {"this_property": ["Our DFT code, HSE06 single point with band energies (4 atoms, 50 k-points, bands at 3 k-points): 16 s on 16 vCPUs (Intel Xeon).", "Our DFT code, r²SCAN+rVV10 single point with independent-particle optics (4 atoms, 196 k-points, 41 bands, k·p interpolation between the k-points): 33 s on 4 vCPUs (Intel Xeon).", "Our DFT code, r²SCAN+rVV10 single point with independent-particle optics (4 atoms, 196 k-points, 1 k-point for the optics, 15 empty bands): 18 s on 4 vCPUs (Intel Xeon).", "Together these used 7.7 vCPU-minutes."]}}